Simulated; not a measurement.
{"formula": "AuSeO4", "space_group": "P-1", "property": "electric field gradients and quadrupole couplings", "method": {"name": "r²SCAN+rVV10", "program": "dft", "known_error": "These runs use's own PAW data, which differ from the ground state's."}, "notes": ["The gradients are for atoms at rest. Vzz is the tensor's principal value of largest size. A coupling is the size of eQVzz/h, for the isotope's tabulated quadrupole moment Q (Stone, IAEA, INDC(NDS)-0833, 2021). A site's number counts its element's sites in the structure's order.", "Spin–orbit coupling is left out, which can move the gradients at and beside Au. In our tests it moved some heavy elements' by next to nothing, and Bi's in Bi₂Se₃ by over half."], "caution": "Some of these results are doubtful; see the notes after them.", "values": {"sites": {"Au1": {"Vzz_1e21_V_per_m2": -4.86, "asymmetry": 0.38, "Vzz_axis": "at 49° to its shortest bond (to O)", "isotope": "197Au", "quadrupole_coupling_size_MHz": 64.3, "highest_NQR_line_MHz": 32.9}, "Au2": {"Vzz_1e21_V_per_m2": -23.8, "asymmetry": 0.69, "Vzz_axis": "towards a neighbouring O", "isotope": "197Au", "quadrupole_coupling_size_MHz": 315, "highest_NQR_line_MHz": 169}, "Se": {"Vzz_1e21_V_per_m2": -9.2, "asymmetry": 0.41}, "O1": {"Vzz_1e21_V_per_m2": 16.7, "asymmetry": 0.49, "isotope": "17O", "quadrupole_coupling_size_MHz": 10.3, "highest_NQR_line_MHz": 2.98}, "O2": {"Vzz_1e21_V_per_m2": 16.7, "asymmetry": 0.79, "isotope": "17O", "quadrupole_coupling_size_MHz": 10.3, "highest_NQR_line_MHz": 2.83}, "O3": {"Vzz_1e21_V_per_m2": 18.5, "asymmetry": 0.11, "isotope": "17O", "quadrupole_coupling_size_MHz": 11.4, "highest_NQR_line_MHz": 3.43}, "O4": {"Vzz_1e21_V_per_m2": -16.3, "asymmetry": 0.97, "isotope": "17O", "quadrupole_coupling_size_MHz": 10.1, "highest_NQR_line_MHz": 2.69}}}, "structure": {"cell": {"a": 4.874, "b": 5.095, "c": 8.093, "alpha": 91.05, "beta": 99.63, "gamma": 111.78}, "sites": [["Au", "1a", 0, 0, 0], ["Au", "1g", 0, 0.5, 0.5], ["Se", "2i", 0.4284, 0.047, 0.7422], ["O", "2i", 0.2059, 0.7073, 0.7356], ["O", "2i", 0.2014, 0.9048, 0.2142], ["O", "2i", 0.3829, 0.2122, 0.5798], ["O", "2i", 0.3863, 0.2019, 0.9202]], "relaxed_in": "r²SCAN+rVV10", "starting_structure": "a calculated one from the Alexandria database"}, "ground_state": {"method": "r²SCAN+rVV10", "program": "dft", "energy_above_hull_meV_per_atom": 110, "magnetic_order": "none"}, "notes_on_the_results": {"notes": ["By Löwdin's projections in the DFT code, Au1's d orbitals hold 9.00 electrons, and dxy + dx²−y² − (dxz + dyz)/2 − dz² is −0.17, with z along the axis of Vzz; Au2's d orbitals hold 9.60 electrons, and dxy + dx²−y² − (dxz + dyz)/2 − dz² is +0.32, with z along the axis of Vzz. These counts move charge from anions to cations, so they compare only between sites with like neighbours, and to about 0.03 electron. A positive imbalance makes Vzz more positive, but uneven p orbitals, which aren't counted, often outweigh it.", "The gradient at Au1 and Au2 is less sure than the known error says. Those of linear gold(I) were 11 to 38% too small, and those of square-planar gold(III) up to 1.9 mm/s off, most of all where the measured one is near zero.", "Where the asymmetry is near 1, Vzz's sign and axis say little.", "The remaining notes are on the crystal's structure and ground state.", "In r²SCAN+rVV10, a gap as narrow as this crystal's is often half the real one, or less."]}, "run_times": {"this_property": ["r²SCAN+rVV10 single point with electric field gradients (12 atoms, 224 k-points): 76 s on 4 vCPUs (Intel Xeon).", "r²SCAN+rVV10 single point (12 atoms, 224 k-points): 16 s on 16 vCPUs (AMD EPYC).", "Together these used 9.3 vCPU-minutes."]}}